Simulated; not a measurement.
{"fragment": "SiH2I", "formula": "SiH2I", "covered_by": "Ti*, 24 in the cell, or 17.6 a nm²", "face": "C54-TiSi₂(111)", "about": "Part of a network of reactions for the thermal atomic layer deposition of TiSi2 on itself. The slab was cut from the crystal at rev-vdW-DF2's lattice (a = 4.805, b = 8.267, c = 8.541 Å), and is 6.9 Å thick, with its lowest 42% of atoms held and Si outermost. In rev-vdW-DF2 it had the lowest surface energy of 26 endings of 9 low-index faces that aren't polar, each in its smallest cell, at chemical potentials midway between those of the film's equilibria with its two neighbouring solids. In rev-vdW-DF2's tests of this slab with Cl, CO and an adatom, a finer k-mesh than the energies' moved an energy of adsorption by up to 0.01 eV (1.1%), a wider cell (where the site was the same) by 0.006 eV (0.5%), and more held layers by 0.04 eV (3.5%), where the percentages are of those energies' mean size. The film is taken to be this form of the crystal, though it may grow in another, or be amorphous.", "method": "Plane-wave PAW DFT in our DFT code. rev-vdW-DF2 made the structures and vibrations, from starts that learned potentials proposed, and r²SCAN+rVV10, optB88-vdW and RPBE are single points on those structures. optB88-vdW is close kin to rev-vdW-DF2, so their agreement shows little. RPBE has no dispersion, so it binds large fragments too weakly, to the slab and to each other. A star marks what is adsorbed. Energies are electronic, with no zero-point energy unless they say so. PET-MAD ran with D3 dispersion. The slab is Ti24Si48, with its lowest 30 atoms held, in a cell of 1.36 nm² by 25 Å, with a dipole correction. Its k-mesh is 2×2 shifted for structures and 3×3 for energies, which are extrapolated from a Gaussian smearing of 0.2 eV. Each energy had a search for lower electronic states. rev-vdW-DF2's also tested for a magnet, and the other methods have spin only where it found one. In a bond or a structure the slab's atoms are marked (s) and the layer's (l), and z is from the slab's highest atom under the layer alone. Atoms count as bonded within 1.22 times the sum of their covalent radii plus 0.1 Å, and hollows of different stacking aren't told apart. The layer serves as the surface. Its atoms stay near their places in the lowest arrangement found in which all touch the slab, and none of the slab's moves by over about 1.8 Å. Each energy is taken against that layer alone. Whatever the equation names is added to the whole layer. Whether such a layer would form, or last at a process's temperature, isn't tested here.", "the_layer_alone_in_rev-vdW-DF2": {"copies_by_their_bonds": {"Ti to 2 Si": 6, "Ti to 1 Si": 6, "Ti to 4 Si and 2 Ti": 6, "Ti to 3 Si and 1 Ti": 6}, "contacts_of_bonding_length_between_copies": {"Ti–Ti": 78}, "it_rebuilds_the_face": "It moves atoms of the slab by up to about 0.9 Å."}, "known_errors": ["Against 9 binding energies of H, O and small molecules on Ru, Rh and Ir, derived from measurements, the mean absolute error was 0.33 eV (29% of the mean size) in rev-vdW-DF2, 0.49 (43%) in r²SCAN+rVV10, 0.33 (29%) in optB88-vdW and 0.29 (25%) in RPBE. In rev-vdW-DF2, all of them were too strong. RPBE's error is mostly that of NH₃ and two alkanes, which it binds too weakly or not at all. In rev-vdW-DF2, 7 differences between them of over 0.2 eV (0.61 on average) were 25% off, and 100% had the right sign. So rev-vdW-DF2 missed our pass mark (0.2 eV and 25%, with differences under 50% off and 85% right in sign). Trends between faces are barely tested. No measured case had a halogen, a precursor or a large ligand, or was on Mo or a compound.", "That check is of clean faces. Among spectators only two values were checked, water's binding among O on Ru and CO's barrier to burning among O on Rh (with 0.44 of a layer, against the measured 0.5), and the mean absolute error was 0.18 eV (20% of the mean size) in rev-vdW-DF2, 0.33 (37%) in r²SCAN+rVV10, 0.18 (21%) in optB88-vdW and 0.27 (30%) in RPBE. These are too few for a pass.", "A lower arrangement may exist. A fragment that is no step's reactant has seldom had such a start.", "Of 161 random states and tops on covered faces, a search twice as long from another seed found one lower by over 0.1 eV for 29 (18%), by 1.12 eV at most, and only a higher one for 25. It found one for 1 of the 2 that had none.", "In 14 random cases with no spin in the narrower cells, VASP's r²SCAN+rVV10 gave the saddles' heights over their two ends within 0.008 eV of this program's on average (1.0% of their mean size), and 0.04 eV at worst."], "search": "The learned potential PET-MAD relaxed 40 starts. Another learned potential relaxed the lowest again, with more starts. DFT relaxed 2 of the proposed structures.", "outcome": "No minimum was found in which it and the layer both stay whole. In rev-vdW-DF2 the lowest of the starts that broke gave 2 H* + I* + Si*.", "run_times": ["a search for a fragment's layers with the learned potential PET-MAD (104 atoms): 3,936 s on 16 vCPUs (AMD EPYC).", "anneals by molecular dynamics, and relaxations with a learned potential, and not DFT (96 atoms): 111 s on one shared H100.", "relaxations with a learned potential, and not DFT, 2 runs (96 to 100 atoms): 1 to 15 s each on one shared H100.", "rev-vdW-DF2 relaxation of a slab in our DFT code, 6 runs (96 to 100 atoms): 233 to 736 s each on 16 vCPUs (AMD EPYC, Intel Xeon).", "rev-vdW-DF2 single point on a slab in our DFT code, with a search for lower electronic states, 3 runs (96 atoms): 204 to 1,617 s each on 16 vCPUs (AMD EPYC, Intel Xeon).", "a search for a fragment's poses with the learned potential PET-MAD (100 atoms): 257 s on 16 vCPUs (Intel Xeon).", "r²SCAN+rVV10 single point on a slab in our DFT code, with a search for lower electronic states (96 atoms): 794 s on 16 vCPUs (Intel Xeon).", "optB88-vdW single point on a slab in our DFT code, with a search for lower electronic states (96 atoms): 272 s on 16 vCPUs (AMD EPYC).", "RPBE single point on a slab in our DFT code, with a search for lower electronic states (96 atoms): 392 s on 16 vCPUs (Intel Xeon)."]}